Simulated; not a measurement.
{"formula": "Ba(O2)2", "space_group": "C2/c", "property": "dielectric response", "method": {"name": "PBEsol perturbation theory, at 0 K", "program": "dft", "known_error": "In our tests of PBEsol on magnetic insulators, nearly all with a U, the electronic permittivity was typically 17% above the measured one (17 crystals, whose mean errors ran from 5 to 40%), and the static one typically 15% off, mostly too high, and at worst by about 43% (19, many measured at room temperature)."}, "notes": ["HSE06, or a U, can also open a gap in a crystal that is really a metal, and an insulator's response then doesn't apply to it.", "The remaining notes are on the crystal's structure and ground state.", "r²SCAN can give a metal moments that are too large, or that the real one lacks, and can choose the wrong order."], "caution": "Some of these results are doubtful; see the notes after them.", "structure": {"cell": {"a": 5.113, "b": 8.391, "c": 6.74, "beta": 91.89}, "sites": [["Ba", "4e", 0, 0.149, 0.25], ["O", "8f", 0.0636, 0.1685, 0.6617], ["O", "8f", 0.0909, 0.4586, 0.0419]], "relaxed_in": "r²SCAN", "starting_structure": "a calculated one from the Alexandria database"}, "values": {"static_permittivity": null, "electronic_permittivity": null, "ionic_permittivity": null, "refractive_index": null, "principal_refractive_indices": null, "birefringence": null, "reflectance_below_the_gap": null, "electronic_polarisability_Å3_per_formula_unit": null, "static_permittivity_tensor": null, "electronic_permittivity_tensor": null, "born_charges_e": null, "infrared_active_frequencies_cm-1": null, "permittivity_that_each_adds": null, "other_optical_frequencies_cm-1": null, "highest_polar_longitudinal_frequency_cm-1": null}, "ground_state": {"method": "r²SCAN", "program": "dft", "energy_above_hull_meV_per_atom": 58, "magnetic_order": "ferromagnetic", "kind_of_order_is_decided_in_this_method": false}, "notes_on_the_results": {"notes": ["No permittivity is given. In r²SCAN the gap is under 0.3 eV, so the crystal was relaxed again in PBEsol. These results are for that crystal, and the structure that is given is the one from which it began. The new cell is 2.7% smaller. In PBEsol the crystal has no gap, so it screens a steady field completely.", "The crystal has no gap in r²SCAN, and a separate run found one of 0.22 eV in HSE06.", "The remaining notes are on the crystal's structure and ground state.", "The magnetic order is undecided, since the lowest states are too close to rank with confidence.", "The crystal's O₂ or O₃ groups have unpaired electrons, which r²SCAN spreads into a band. The superoxides of K, Rb and Cs are really insulators (Kováčik et al., 2012, arXiv:1206.1423), and this crystal may well be one too."]}, "run_times": {"this_property": ["PBEsol single point (10 atoms, 60 k-points, spin-polarised): 10 s on 4 vCPUs (AMD EPYC).", "PBEsol single point (10 atoms, 600 k-points, spin-polarised): 18 s on 16 vCPUs (AMD EPYC).", "PBEsol relaxation (10 atoms, 288 k-points, spin-polarised, 8 steps): 16 s on 16 vCPUs (AMD EPYC).", "PBEsol single point with band energies, 2 runs (10 atoms, 600 k-points, spin-polarised): 15 s (bands at 53 k-points) and 39 s (bands at 441 k-points) on 16 vCPUs (AMD EPYC).", "Together these used 24 vCPU-minutes."]}}